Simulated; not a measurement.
{"formula": "Ca2CoNpO6", "space_group": "P2_1/c", "property": "Bader charges", "method": {"name": "r²SCAN+U (U = 2.3 eV on Co and 1 eV on Np), with Bader's analysis of the density", "program": "our DFT code", "known_error": "In our tests on over 100 crystals, our DFT code's and VASP's mean charges of an element differed by 0.01 e in the median, and by about 0.3 e at most, in perchlorates, where our DFT code's match a calculation with all the electrons."}, "notes": ["A Bader charge is not an oxidation state: in a salt it's usually smaller, and in an alloy it also counts how the atoms share the space.", "Our own script averages the atoms' charges, and gives any maximum of the density on a bond between two like atoms of a non-metal or metalloid to those atoms.", "The values leave out spin–orbit coupling.", "The remaining notes are on the crystal's structure and ground state.", "The ground state's moments on neptunium are the spins alone, without the orbital moments that spin–orbit coupling brings. The real moments on neptunium, and their order, may be quite different, or they may vanish.", "In our tests on oxides, the gap in r²SCAN with a U missed measured ones by 0.5 eV on average, and was about as often too wide as too narrow.", "With spin–orbit coupling a gap in r²SCAN+U is usually too narrow, so it needn't be nearer the real one than the gap without.", "r²SCAN+U can choose the wrong magnetic order, or give one to a crystal that really has none."], "values": {"mean_charges_e": {"Ca": 1.61, "Co": 1.44, "Np": 2.73, "O": -1.23}, "mean_basin_volumes_Å3": {"Ca": 11.7, "Co": 9.1, "Np": 13.7, "O": 13.4}}, "structure": {"cell": {"a": 5.551, "b": 5.738, "c": 9.617, "beta": 124.24}, "sites": [["Ca", "4e", 0.2279, 0.0569, 0.7461], ["Co", "2a", 0, 0, 0], ["Np", "2d", 0.5, 0, 0.5], ["O", "4e", 0.1489, 0.199, 0.448], ["O", "4e", 0.2418, 0.7061, 0.4389], ["O", "4e", 0.3618, 0.042, 0.2528]], "relaxed_in": "r²SCAN+U (U = 2.3 eV on Co and 1 eV on Np)", "starting_structure": "a calculated one from the Alexandria database"}, "ground_state": {"method": "r²SCAN+U", "program": "our DFT code", "energy_above_hull_meV_per_atom": 27, "magnetic_order": "ferromagnetic"}, "run_times": {"this_property": ["Our DFT code, r²SCAN+U single point with Bader charges (20 atoms, 150 k-points, spin-polarised): 52 s on 16 vCPUs (Intel Xeon)."]}}